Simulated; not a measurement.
{"material": "amorphous Ga₀.₇Nb₀.₃O₁.₈ on monolayer MoS₂", "family": "amorphous insulators on monolayer channels", "design": {"channel": "MoS2", "host": "Ga", "guest": "Nb", "share": 0.3, "nitrogen": 0}, "what": "one cell of amorphous Ga₀.₇Nb₀.₃O₁.₈", "formula": "Ga28Nb12O72", "method": "Quenched from the melt with the learned potential PET-MAD, which also gave the vibrations, and relaxed with its cell in r²SCAN (our DFT code). The gap with vibrations is from one snapshot, so its difference from the gap at rest is noisy. A gap is at Γ. It passes over one filled level for every 20 anions, and up to as many empty ones that are spread over fewer than ten atoms. The optical permittivity is from r²SCAN in VASP.", "check_against_measurements": {"summary": "This method failed its check, against 20 barriers for holes by photoemission on MoS₂ and WS₂ of one or more layers. A change of insulator was 1.31 eV off (root mean square), where 0.5 was allowed and predicting no change gives 1.28. The values were 1.0 eV off, and the worst, one each of TiO₂ and ZnO, 2.5 eV. Three changes of channel on silica were 0.95 eV off, against 0.57. Six conduction edges by internal photoemission were from 0.4 eV too low to 1.4 eV too high. These figures are from before hydrogen was tethered to the anions in the melt. The channel's gap, which the barrier for electrons subtracts, is unchecked, as are the density, the permittivity and the bonds.", "properties": {}}, "caveats": ["By our own rule, a cell is partly crystallised if its cations' strongest Bragg peak is over half a perfect crystal's. Glassy ones have 0.15 to 0.4 of it, and some lie between.", "The hybrid's gaps of these glasses can miss those of real films by about 2 eV either way. Silica's is 9.9 eV against a measured 8.9 (Afanas'ev and Stesmans, 2000)."], "quench_ps": 14.4, "partly_crystallised": false, "density_g_cm3": 4.284, "optical_permittivity_zz": 3.297, "gap_ev": {"r2scan": 3.739, "hse06": 4.857, "dielectric_dependent_pbe0": 6.143, "dielectric_dependent_pbe0_with_vibrations": 6.11}, "cations": {"Ga": {"anions_around": 4.286, "median_bond_angstrom": 1.865}, "Nb": {"anions_around": 5.833, "median_bond_angstrom": 1.997}}, "largest_force_left_ev_angstrom": 0.041, "structure_from_learned_potential": {"lattice_angstrom": [[11.795, 0.0, 0.0], [0.0, 11.795, 0.0], [0.0, 0.0, 11.795]], "sites_fractional": [["O", 0.5873, 0.8271, 0.8088], ["O", 0.364, 0.5398, 0.4275], ["O", 0.4745, 0.0698, 0.394], ["Ga", 0.692, 0.3419, 0.7687], ["O", 0.1162, 0.8014, 0.3793], ["Nb", 0.2849, 0.5375, 0.2921], ["Ga", 0.6761, 0.1305, 0.8684], ["O", 0.3979, 0.8948, 0.9408], ["Nb", 0.4876, 0.1673, 0.0906], ["O", 0.0603, 0.4308, 0.9079], ["O", 0.4913, 0.4865, 0.6416], ["O", 0.5907, 0.4261, 0.8588], ["O", 0.8083, 0.4624, 0.0278], ["O", 0.7535, 0.0237, 0.7867], ["O", 0.9951, 0.7701, 0.1728], ["Nb", 0.5336, 0.2418, 0.373], ["Ga", 0.674, 0.3835, 0.9927], ["Nb", 0.3476, 0.9782, 0.3851], ["O", 0.1724, 0.2408, 0.8286], ["Nb", 0.1001, 0.4135, 0.5172], ["O", 0.4232, 0.2986, 0.4729], ["Ga", 0.7337, 0.0748, 0.2485], ["Ga", 0.1331, 0.7169, 0.764], ["Ga", 0.8231, 0.5098, 0.4141], ["O", 0.9408, 0.7051, 0.5482], ["O", 0.4968, 0.7865, 0.149], ["O", 0.2136, 0.9835, 0.7631], ["O", 0.1268, 0.5584, 0.4463], ["Ga", 0.2338, 0.2063, 0.9673], ["O", 0.2109, 0.6628, 0.2218], ["O", 0.6605, 0.9536, 0.322], ["O", 0.565, 0.3301, 0.0853], ["Ga", 0.3875, 0.88, 0.1053], ["O", 0.0893, 0.9847, 0.2124], ["O", 0.313, 0.4337, 0.8271], ["O", 0.2249, 0.867, 0.0761], ["Nb", 0.7476, 0.7025, 0.84], ["O", 0.845, 0.9715, 0.1837], ["Ga", 0.2613, 0.2542, 0.2538], ["O", 0.0443, 0.3646, 0.6656], ["O", 0.8658, 0.8311, 0.3751], ["Ga", 0.1439, 0.1248, 0.4677], ["O", 0.7594, 0.7133, 0.1616], ["O", 0.8506, 0.1985, 0.6117], ["O", 0.2415, 0.4127, 0.6046], ["Nb", 0.8439, 0.8319, 0.529], ["Ga", 0.9331, 0.0745, 0.5582], ["Ga", 0.233, 0.9128, 0.9112], ["Ga", 0.1135, 0.1076, 0.7639], ["O", 0.3833, 0.2304, 0.9884], ["O", 0.248, 0.1241, 0.3461], ["O", 0.5943, 0.3798, 0.3269], ["Nb", 0.4309, 0.7862, 0.8207], ["O", 0.8455, 0.3966, 0.782], ["Ga", 0.6622, 0.9195, 0.7137], ["Ga", 0.6094, 0.6998, 0.1044], ["O", 0.7882, 0.8185, 0.7022], ["O", 0.0288, 0.814, 0.8208], ["O", 0.583, 0.095, 0.9881], ["O", 0.6281, 0.5458, 0.1481], ["O", 0.2516, 0.7682, 0.8494], ["O", 0.3918, 0.8387, 0.6785], ["O", 0.3775, 0.0418, 0.1308], ["O", 0.1161, 0.2838, 0.4386], ["Ga", 0.3849, 0.4328, 0.5403], ["Ga", 0.8521, 0.8217, 0.2179], ["O", 0.6285, 0.201, 0.7305], ["O", 0.9828, 0.0537, 0.8307], ["O", 0.9515, 0.9283, 0.6264], ["O", 0.6997, 0.5744, 0.4663], ["O", 0.8781, 0.6203, 0.8684], ["Nb", 0.5953, 0.931, 0.4596], ["O", 0.5998, 0.1513, 0.222], ["Ga", 0.7871, 0.5544, 0.1583], ["O", 0.1884, 0.202, 0.124], ["Nb", 0.1353, 0.8069, 0.2241], ["O", 0.0104, 0.0567, 0.4201], ["O", 0.681, 0.6161, 0.7243], ["Nb", 0.9109, 0.9157, 0.8007], ["O", 0.5857, 0.0078, 0.6095], ["O", 0.4156, 0.2567, 0.2329], ["O", 0.1245, 0.568, 0.7394], ["O", 0.3993, 0.5129, 0.1905], ["Ga", 0.5311, 0.4339, 0.1973], ["O", 0.082, 0.1288, 0.6133], ["O", 0.8201, 0.8445, 0.9098], ["Ga", 0.9095, 0.4719, 0.9008], ["O", 0.3032, 0.8883, 0.2652], ["Ga", 0.2058, 0.0395, 0.1255], ["O", 0.7825, 0.0032, 0.5253], ["O", 0.2493, 0.9899, 0.5141], ["O", 0.6484, 0.1905, 0.4636], ["O", 0.713, 0.3865, 0.6172], ["O", 0.8527, 0.1662, 0.2795], ["Ga", 0.8765, 0.3534, 0.6336], ["Ga", 0.2524, 0.8976, 0.6393], ["Ga", 0.7, 0.1382, 0.6013], ["Ga", 0.4586, 0.487, 0.7993], ["O", 0.443, 0.6341, 0.8419], ["Ga", 0.6464, 0.5282, 0.6015], ["O", 0.2132, 0.3998, 0.2788], ["O", 0.1683, 0.7671, 0.6167], ["O", 0.6516, 0.6714, 0.9583], ["O", 0.7376, 0.2637, 0.916], ["O", 0.8743, 0.5144, 0.274], ["Nb", 0.1607, 0.4205, 0.7844], ["Ga", 0.959, 0.0557, 0.2698], ["O", 0.9259, 0.4353, 0.5052], ["O", 0.6769, 0.8067, 0.5145], ["Ga", 0.0876, 0.7039, 0.4969], ["O", 0.449, 0.8639, 0.4437], ["O", 0.1895, 0.053, 0.9685]]}, "structure_after_r2scan": {"lattice_angstrom": [[11.711, 0.094, -0.046], [0.094, 11.864, -0.256], [-0.046, -0.256, 11.775]], "sites_fractional": [["O", 0.5824, 0.8241, 0.7986], ["O", 0.371, 0.5544, 0.44], ["O", 0.4732, 0.072, 0.3789], ["Ga", 0.6996, 0.3496, 0.7723], ["O", 0.115, 0.805, 0.3764], ["Nb", 0.279, 0.5381, 0.3139], ["Ga", 0.677, 0.1364, 0.8657], ["O", 0.3982, 0.8919, 0.9371], ["Nb", 0.4846, 0.1699, 0.0884], ["O", 0.0632, 0.4378, 0.9087], ["O", 0.497, 0.482, 0.6432], ["O", 0.5933, 0.4289, 0.8654], ["O", 0.8096, 0.4633, 0.037], ["O", 0.7486, 0.0249, 0.7788], ["O", 0.0043, 0.7701, 0.1639], ["Nb", 0.5365, 0.2408, 0.3672], ["Ga", 0.6748, 0.3831, 0.9997], ["Nb", 0.3511, 0.9722, 0.3908], ["O", 0.163, 0.2379, 0.8375], ["Nb", 0.1052, 0.4064, 0.4994], ["O", 0.4331, 0.3017, 0.4724], ["Ga", 0.7422, 0.0781, 0.2307], ["Ga", 0.1295, 0.7126, 0.7582], ["Ga", 0.8531, 0.5569, 0.4374], ["O", 0.9278, 0.6862, 0.5182], ["O", 0.4997, 0.7901, 0.1527], ["O", 0.2101, 0.9799, 0.7659], ["O", 0.1304, 0.5605, 0.4349], ["Ga", 0.2223, 0.2075, 0.9777], ["O", 0.2179, 0.6587, 0.2283], ["O", 0.6699, 0.9636, 0.3068], ["O", 0.5605, 0.3338, 0.0872], ["Ga", 0.3919, 0.8805, 0.1012], ["O", 0.0973, 0.9839, 0.2155], ["O", 0.3145, 0.4238, 0.8173], ["O", 0.2296, 0.8647, 0.0751], ["Nb", 0.7414, 0.7047, 0.8429], ["O", 0.8551, 0.9695, 0.1742], ["Ga", 0.2604, 0.2501, 0.2726], ["O", 0.0536, 0.3573, 0.6577], ["O", 0.8643, 0.83, 0.3663], ["Ga", 0.1398, 0.1136, 0.4719], ["O", 0.7648, 0.7134, 0.1556], ["O", 0.8487, 0.1971, 0.6107], ["O", 0.2426, 0.4097, 0.5903], ["Nb", 0.8285, 0.8317, 0.5174], ["Ga", 0.93, 0.0689, 0.5577], ["Ga", 0.2323, 0.9131, 0.9127], ["Ga", 0.1082, 0.1042, 0.7689], ["O", 0.373, 0.2331, 0.9965], ["O", 0.2504, 0.1213, 0.3574], ["O", 0.5985, 0.3756, 0.3286], ["Nb", 0.427, 0.7804, 0.8136], ["O", 0.8535, 0.3952, 0.7851], ["Ga", 0.6538, 0.9167, 0.7059], ["Ga", 0.6126, 0.7005, 0.1072], ["O", 0.781, 0.8127, 0.694], ["O", 0.0166, 0.8058, 0.8098], ["O", 0.5793, 0.1018, 0.98], ["O", 0.6287, 0.5502, 0.1585], ["O", 0.2464, 0.7683, 0.8457], ["O", 0.3825, 0.8252, 0.672], ["O", 0.3802, 0.0416, 0.1289], ["O", 0.092, 0.2646, 0.4399], ["Ga", 0.388, 0.4369, 0.5399], ["Ga", 0.8599, 0.8219, 0.2088], ["O", 0.6271, 0.2136, 0.7353], ["O", 0.9779, 0.0474, 0.83], ["O", 0.9411, 0.9222, 0.6191], ["O", 0.7064, 0.5805, 0.4743], ["O", 0.8715, 0.6224, 0.8801], ["Nb", 0.6065, 0.9719, 0.4469], ["O", 0.6054, 0.1549, 0.2133], ["Ga", 0.792, 0.5567, 0.1718], ["O", 0.1865, 0.2043, 0.138], ["Nb", 0.1441, 0.8044, 0.2217], ["O", 0.0056, 0.0466, 0.4196], ["O", 0.6832, 0.6085, 0.7288], ["Nb", 0.9032, 0.9129, 0.794], ["O", 0.5852, 0.0194, 0.615], ["O", 0.4147, 0.2508, 0.2402], ["O", 0.127, 0.5632, 0.7377], ["O", 0.3883, 0.493, 0.21], ["Ga", 0.5339, 0.4395, 0.2043], ["O", 0.0773, 0.1185, 0.6176], ["O", 0.8107, 0.8503, 0.9043], ["Ga", 0.9094, 0.4764, 0.9087], ["O", 0.3076, 0.8836, 0.2674], ["Ga", 0.2097, 0.0418, 0.131], ["O", 0.7791, 0.0013, 0.5151], ["O", 0.2468, 0.9839, 0.5173], ["O", 0.644, 0.1598, 0.4589], ["O", 0.7194, 0.3836, 0.6174], ["O", 0.8601, 0.1695, 0.2669], ["Ga", 0.8848, 0.3533, 0.6315], ["Ga", 0.2443, 0.8917, 0.6381], ["Ga", 0.6963, 0.1439, 0.6094], ["Ga", 0.4592, 0.4815, 0.7998], ["O", 0.4367, 0.6304, 0.8367], ["Ga", 0.6508, 0.5241, 0.5997], ["O", 0.216, 0.391, 0.3316], ["O", 0.1556, 0.7644, 0.6119], ["O", 0.6402, 0.6777, 0.9568], ["O", 0.7439, 0.2649, 0.9208], ["O", 0.8852, 0.5404, 0.2884], ["Nb", 0.1574, 0.4166, 0.781], ["Ga", 0.9645, 0.0554, 0.2672], ["O", 0.9368, 0.4432, 0.5116], ["O", 0.6691, 0.8259, 0.5001], ["Ga", 0.0808, 0.7043, 0.4843], ["O", 0.4632, 0.8806, 0.4501], ["O", 0.1859, 0.0533, 0.9752]]}, "run_times": ["r²SCAN and HSE06 on the channel in our DFT code, 2 runs (3 to 12 atoms): 8 to 30 s each on 16 vCPUs (AMD EPYC, Intel Xeon).", "melt, quench and vibrations of the glass with PET-MAD, 6 runs (112 atoms): 2,828 to 3,188 s each on 4 vCPUs (AMD EPYC).", "r²SCAN relaxation of the glass in our DFT code, 6 runs (112 atoms): 239 to 652 s each on 16 vCPUs (AMD EPYC).", "levels of the glass in our DFT code, once with HSE06 and twice with dielectric-dependent PBE0, 6 runs (112 atoms): 345 to 724 s each on 16 vCPUs (AMD EPYC, Intel Xeon).", "melt and quench of the film with PET-MAD, 16 runs (135 atoms): 1,476 to 3,249 s each on 4 vCPUs (AMD EPYC, Intel Xeon).", "relaxation of the sheet on the film with PET-MAD and D3, 16 runs (171 atoms): 397 to 659 s each on 4 vCPUs (AMD EPYC, Intel Xeon).", "r²SCAN+rVV10 relaxation of the stack in our DFT code, 16 runs (171 atoms): 58 to 159 s each on 16 vCPUs (AMD EPYC, Intel Xeon)."]}